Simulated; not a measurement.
{"formula": "Cu2CdGeTe2S2", "space_group": "C2", "property": "self-trapping of a carrier as a small polaron", "of": {"carrier": "hole"}, "method": {"name": "r²SCAN supercell at one k-point, searched from several distortions in PBEsol, with the carrier's self-interaction avoided by taking its energy from an orbital of the distorted, neutral cell and its forces from a run with a twentieth of it", "program": "VASP 6.6.1, with our DFT code for the permittivities", "known_error": "In 34 cases in oxides and halides, of which only three were free holes, it agreed with measurement on whether a carrier traps itself."}, "notes": ["A starting distortion around a single atom was calculated for Cu, Te and S, and for no other element.", "Only a few of the crystal's bonds and sites were distorted, so a trap elsewhere isn't ruled out.", "The values leave out spin–orbit coupling.", "The remaining notes are on the crystal's structure and ground state.", "r²SCAN puts Cu's and Ag's filled d levels too high, so such a compound's gap is typically 0.6 to 1.1 eV too narrow, and can close."], "structure": {"cell": {"a": 12.505, "b": 5.831, "c": 5.839, "beta": 116.08}, "sites": [["Cu", "4c", 0.2502, 0, 0.3031], ["Cd", "2a", 0, 0.479, 0], ["Ge", "2b", 0, 0.0397, 0.5], ["Te", "4c", 0.142, 0.7794, 0.8721], ["S", "4c", 0.1306, 0.2427, 0.3984]], "relaxed_in": "r²SCAN", "starting_structure": "a calculated one from the Open Quantum Materials Database"}, "values": {"trapping_energy_eV": 0.0}, "ground_state": {"method": "r²SCAN", "program": "our DFT code", "energy_above_hull_meV_per_atom": 41, "magnetic_order": "none"}, "notes_on_the_results": {"notes": ["The supercell has 48 atoms, and its images lie 10.8 Å apart. In that cell, at one mean-value k-point, away from Γ, VASP relaxed seven starting distortions with PBEsol, in which none bound the hole, and then the likeliest of them with r²SCAN. In r²SCAN, at that k-point, the undistorted cell's highest filled orbital is 57% on Cu, 29% on Te and 10% on S, counting only what lies within spheres about the atoms.", "No self-trapped hole was found. From the likeliest starting structure it spread too far to count as localised in both functionals, even when the forces that it exerts on the atoms were artificially increased. So the trapping energy is given as 0. A large polaron, wider than the cell, isn't ruled out."]}, "run_times": {"this_property": ["Our DFT code, r²SCAN single point (8 atoms, 48 k-points): 9 s on 4 vCPUs (AMD EPYC).", "Our DFT code, r²SCAN DFPT permittivity and Born charges with their ground state (8 atoms, 48 k-points): 2.9 min on 16 vCPUs (AMD EPYC).", "Our DFT code, r²SCAN DFPT Γ-point phonons with their ground state (8 atoms, 48 k-points): 14 min on 16 vCPUs (AMD EPYC)."]}}